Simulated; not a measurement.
{"formula": "TlBe2PuF8", "space_group": "R-3", "property": "effective masses", "method": {"name": "r²SCAN without spin–orbit coupling or phonons, as the bare bands' conductivity masses, averaged over each edge's carriers at 300 K", "program": "The DFT code and BoltzTraP2 26.3.1"}, "notes": ["A carrier's mass is the harmonic mean over directions.", "The distance to the next band is the least at one k-point, among the states within 0.1 eV of the edge.", "A density-of-states mass is that of one band with both spins which would hold as many carriers.", "The moments are held in their order, which a real crystal may have lost at 300 K. Another order, even of nearly the same energy, can halve or double a heavy mass.", "Values are capped at 50 mₑ. A heavier mass is only rough, and the interpolation's noise can make it far too light.", "In reality an actinide's 5f bands are much changed by spin–orbit coupling and by correlation, which are left out, so the figures for any edge that is made of them are only a rough guide.", "Coordinates of k are in the reciprocal axes of the conventional cell.", "The remaining notes are on the crystal's structure and ground state.", "A partly filled 5f shell has several states in r²SCAN, and a calculation can end in one that is up to 0.1 eV per atom above the lowest, with another gap and another ranking of the magnetic orders.", "r²SCAN puts the filled 5f levels of plutonium too high and the empty ones too low, so the real gap may be much wider than r²SCAN's, as it was by 1.5 to 2 eV in our tests of three dioxides.", "The ground state's two gaps alone don't show whether spin–orbit coupling has inverted the bands.", "With spin–orbit coupling a gap in r²SCAN is usually too narrow, unless the bands are inverted, so it needn't be nearer the real one than the gap without.", "r²SCAN can choose the wrong magnetic order, or give one to a crystal that really has none."], "caution": "Some of these results are doubtful; see the notes after them.", "values": {"electron_mass_mₑ": "over 50", "electron_masses_by_direction_mₑ": {"in the ab plane": "over 50", "along c": "over 50"}, "electron_density_of_states_mass_mₑ": 41, "effective_density_of_conduction_states_at_300_K_per_cm3": 6.6e+21, "conduction_bottom_at": "zone-boundary point k = (0, 0.5, 1)", "distance_to_the_next_conduction_band_of_its_spin_eV": 0.0, "distance_to_the_conduction_bottom_of_the_other_spin_eV": 1.58, "hole_mass_mₑ": "over 50", "hole_masses_by_direction_mₑ": {"in the ab plane": "over 50", "along c": "over 50"}, "hole_density_of_states_mass_mₑ": 27, "effective_density_of_valence_states_at_300_K_per_cm3": 3.5e+21, "valence_top_at": "zone-boundary point k = (0, 0, 1.5)", "distance_to_the_next_valence_band_of_its_spin_eV": 0.26, "distance_to_the_valence_top_of_the_other_spin_eV": 2.75}, "structure": {"cell": {"a": 4.973, "c": 25.203}, "sites": [["Tl", "3a", 0, 0, 0], ["Be", "6c", 0, 0, 0.2493], ["Pu", "3b", 0, 0, 0.5], ["F", "6c", 0, 0, 0.308], ["F", "18f", -0.0047, 0.2887, 0.2244]], "relaxed_in": "r²SCAN", "starting_structure": "a calculated one from the Alexandria database"}, "ground_state": {"method": "r²SCAN", "program": "dft", "energy_above_hull_meV_per_atom": 74, "magnetic_order": "ferromagnetic", "kind_of_order_is_decided_in_this_method": false}, "notes_on_the_results": {"notes": ["Spin–orbit coupling, which is left out, takes much of r²SCAN's gap, so the real masses may be far from these, and even several times lighter.", "Electrons, whose edge lies at the zone-boundary point k = (0, 0.5, 1): 600 mₑ in the ab plane and 3800 along c, with a harmonic mean of 830. Their density-of-states mass, that of one band with both spins which would hold as many carriers as all their valleys do, is 41.3 mₑ. At the edge's own wavevector, the next band of its spin lies 0.02 eV higher. Among the states within 0.1 eV of the edge, that vertical distance falls to zero. The other spin's edge lies about 1.58 eV higher.", "Holes, whose edge lies at the zone-boundary point k = (0, 0, 1.5): 920 mₑ in the ab plane and 5900 along c, with a harmonic mean of 1300. Their density-of-states mass, that of one band with both spins which would hold as many carriers as all their valleys do, is 27.0 mₑ. At the edge's own wavevector, the next band of its spin lies 0.30 eV lower. Among the states within 0.1 eV of the edge, that vertical distance falls to about 0.26 eV. The other spin's edge lies about 2.75 eV lower.", "The gap of these bands, 1.03 eV, is well under HSE06's, 3.79, so their edges may be other states than the real ones, or have other shapes.", "The remaining notes are on the crystal's structure and ground state.", "The ground state's moments on plutonium are the spins alone, without the orbital moments that spin–orbit coupling brings. The real moments on plutonium, and their order, may be quite different, or they may vanish.", "The magnetic order is undecided, since the lowest states are too close to rank with confidence."], "on_the_method": {"known_error": "We have no test on magnets or on bands as narrow as its electrons' and holes', whose masses depend strongly on the functional, and whose real carriers often hop as small polarons."}}, "run_times": {"this_property": ["r²SCAN single point with band energies, 4 runs (12 atoms, 256 k-points, spin-polarised): from 21 s (bands at 40 k-points) to 39 s (bands at 320 k-points) on 16 vCPUs, summing to 1.9 min.", "BoltzTraP2, band interpolation and Boltzmann transport (12 atoms, 4 bands, 58 irreducible k-points): 4 s on 4 vCPUs (Intel Xeon).", "Together these used 31 vCPU-minutes."]}}